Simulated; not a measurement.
{"formula": "LiBeN2H5F4", "space_group": "Pna2_1", "property": "electronic permittivity and Born charges", "method": {"name": "HSE06 perturbation theory, with the ions held, on the structure from r²SCAN", "program": "dft", "known_error": "In our tests of HSE06 on 19 crystals without moments, the electronic permittivity was typically 2% from the measured one, and at worst 35% too low, but no tested crystal was molecular or hydrogen-bonded."}, "notes": ["The indices and the reflectance, at normal incidence, hold well below the gap and above the vibrations, and the polarisability is by Clausius and Mossotti's relation. A single permittivity is a mean over directions, and the single index and the reflectance follow from the mean electronic permittivity. The principal indices are listed lowest first, and the birefringence is their spread.", "Tensors have x along a and y in the plane of a and b, and a Born tensor is that of the atom at its site's listed position, with a row for each direction of the field. An element's sites are numbered in the structure's order.", "The structure's stability wasn't tested in HSE06.", "The remaining notes are on the crystal's structure and ground state.", "The gap in r²SCAN is typically 20 to 30% too narrow, by our tests."], "values": {"electronic_permittivity": 1.98, "refractive_index": 1.41, "principal_refractive_indices": [1.399, 1.408, 1.411], "birefringence": 0.011, "reflectance_below_the_gap": 0.028, "electronic_polarisability_Å3_per_formula_unit": 6.38, "electronic_permittivity_tensor": [[1.96, 0, 0], [0, 1.98, 0], [0, 0, 1.99]], "born_charges_e": [{"site": "Li", "mean": 1.04, "tensor": [[1.01, -0.03, -0.02], [-0.02, 1.07, -0.01], [0, 0.01, 1.04]]}, {"site": "Be", "mean": 1.78, "tensor": [[1.75, 0.02, 0.02], [0.11, 1.8, -0.04], [0, 0.01, 1.79]]}, {"site": "N1", "mean": -0.51, "tensor": [[-0.35, -0.19, 0.05], [-0.13, -0.34, -0.08], [0.01, 0.07, -0.84]]}, {"site": "N2", "mean": -0.31, "tensor": [[-0.3, -0.09, 0.15], [-0.2, -0.17, -0.01], [0.07, 0.11, -0.46]]}, {"site": "H1", "mean": 0.43, "tensor": [[0.2, 0.1, 0.01], [0.14, 0.45, 0.35], [0.07, 0.36, 0.64]]}, {"site": "H2", "mean": 0.4, "tensor": [[0.33, 0.09, 0.06], [0.11, 0.3, 0.17], [0.08, 0.15, 0.58]]}, {"site": "H3", "mean": 0.49, "tensor": [[0.32, 0.07, -0.09], [0.08, 0.35, -0.27], [-0.1, -0.25, 0.79]]}, {"site": "H4", "mean": 0.33, "tensor": [[0.42, -0.05, 0.05], [-0.03, 0.21, 0], [0, -0.02, 0.36]]}, {"site": "H5", "mean": 0.47, "tensor": [[0.74, 0.17, -0.15], [0.12, 0.29, -0.05], [-0.16, -0.07, 0.38]]}, {"site": "F1", "mean": -1.09, "tensor": [[-1.28, -0.01, -0.05], [-0.09, -0.82, -0.04], [-0.08, -0.08, -1.16]]}, {"site": "F2", "mean": -1.04, "tensor": [[-1.02, 0.06, -0.22], [-0.02, -0.86, -0.03], [-0.17, -0.04, -1.23]]}, {"site": "F3", "mean": -1.01, "tensor": [[-0.92, -0.1, 0.01], [-0.09, -1.15, 0.19], [0.04, 0.17, -0.96]]}, {"site": "F4", "mean": -0.98, "tensor": [[-0.92, 0.18, 0.04], [0.15, -1.12, -0.1], [0.06, -0.13, -0.9]]}]}, "measured": ["Measured: refractive index 1.4005 (at 1064 nm, greatest principal value).", "Measured: refractive index 1.3983 (at 1064 nm, middle principal value).", "Measured: refractive index 1.4054 (single crystal, at 577 nm, greatest principal value)."], "structure": {"cell": {"a": 9.789, "b": 8.807, "c": 5.046}, "sites": [["Li", "4a", 0.1817, 0.0635, 0], ["Be", "4a", 0.158, 0.8712, 0.4995], ["N", "4a", 0.0222, 0.5868, 0.9861], ["N", "4a", 0.0562, 0.275, 0.4916], ["H", "4a", 0.0099, 0.5397, 0.8009], ["H", "4a", 0.0265, 0.1986, 0.349], ["H", "4a", 0.0463, 0.2265, 0.6766], ["H", "4a", 0.122, 0.6174, 0.0039], ["H", "4a", 0.1575, 0.3009, 0.4593], ["F", "4a", -0.0025, 0.8587, 0.4821], ["F", "4a", 0.195, 0.8868, 0.8003], ["F", "4a", 0.2029, 0.015, 0.3496], ["F", "4a", 0.2215, 0.7274, 0.3803]], "relaxed_in": "r²SCAN", "starting_structure": "a measured one from the Crystallography Open Database"}, "ground_state": {"method": "r²SCAN", "program": "dft", "energy_above_hull_meV_per_atom": 107, "magnetic_order": "none"}, "run_times": {"this_property": ["HSE06 single point (52 atoms, 8 k-points): 15 s on 16 vCPUs (AMD EPYC).", "HSE06 DFPT permittivity and Born charges with their ground state (52 atoms, 8 k-points, further k-points of its own for the field's response): 2.1 min on 16 vCPUs (Intel Xeon).", "Together these used 38 vCPU-minutes."]}}